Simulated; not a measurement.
{"formula": "Rb3Na3CdBr8", "space_group": "R-3m", "property": "electric field gradients and quadrupole couplings", "method": {"name": "r²SCAN+rVV10", "program": "dft", "known_error": "In our tests on 74 crystals, 83 quadrupole couplings of various elements lay typically 10% from the measured ones, and within 25% four times in five, though small ones can be far off."}, "notes": ["The gradients are for atoms at rest. Vzz is the tensor's principal value of largest size. A coupling is the size of eQVzz/h, for the isotope's tabulated quadrupole moment Q (Stone, IAEA, INDC(NDS)-0833, 2021). A site's number counts its element's sites in the structure's order.", "The remaining notes are on the crystal's structure and ground state.", "The gap of a halide in r²SCAN+rVV10 is typically 25 to 35% too narrow, by our tests."], "structure": {"cell": {"a": 8.608, "c": 23.338}, "sites": [["Rb", "9d", 0.5, 0, 0.5], ["Na", "9e", 0.5, 0, 0], ["Cd", "3a", 0, 0, 0], ["Br", "6c", 0, 0, 0.2635], ["Br", "18h", 0.1577, 0.8423, 0.0664]], "relaxed_in": "r²SCAN+rVV10", "starting_structure": "a calculated one from the Alexandria database"}, "values": {"sites": {"Rb": {"Vzz_1e21_V_per_m2": -4.59, "asymmetry": 0.11, "isotope": "87Rb", "quadrupole_coupling_size_MHz": 14.8, "highest_NQR_line_MHz": 7.42}, "Na": {"Vzz_1e21_V_per_m2": 0.26, "asymmetry": 0.17, "isotope": "23Na", "quadrupole_coupling_size_MHz": 0.646, "highest_NQR_line_MHz": 0.325}, "Cd": {"Vzz_1e21_V_per_m2": 1.2, "asymmetry": 0.0}, "Br1": {"Vzz_1e21_V_per_m2": 1.46, "asymmetry": 0.0, "Vzz_axis": "along c", "isotope": "79Br", "quadrupole_coupling_size_MHz": 10.9, "highest_NQR_line_MHz": 5.43}, "Br2": {"Vzz_1e21_V_per_m2": 11.5, "asymmetry": 0.13, "Vzz_axis": "towards a neighbouring Cd", "isotope": "79Br", "quadrupole_coupling_size_MHz": 86.0, "highest_NQR_line_MHz": 43.1}}}, "ground_state": {"method": "r²SCAN+rVV10", "program": "dft", "energy_above_hull_meV_per_atom": 42, "magnetic_order": "none"}, "notes_on_the_results": {"notes": ["By Löwdin's projections, Br1's p orbital along the axis of Vzz holds 1.92 electrons, and the two across it 1.93 each on average; Br2's p orbital along the axis of Vzz holds 1.86 electrons, and the two across it 1.93 each on average. These counts move charge from anions to cations, so they compare only between sites with like neighbours, and to about 0.03 electron. In our tests an imbalance of under 0.2 electron followed the gradient poorly."]}, "run_times": {"this_property": ["r²SCAN+rVV10 single point with electric field gradients (15 atoms, 108 k-points): 9 s on 16 vCPUs (Intel Xeon).", "r²SCAN+rVV10 single point (15 atoms, 108 k-points): 10 s on 16 vCPUs (AMD EPYC).", "Together these used 5.1 vCPU-minutes."]}}